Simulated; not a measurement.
{"formula": "Ba2ZnN2", "space_group": "I4/mmm", "property": "point defect", "of": {"defect": "N vacancy"}, "method": {"name": "HSE06 supercell at one k-point, with the atoms held where r²SCAN left them after a search in PBEsol, and corrected for its size", "program": "VASP 6.6.1, with our DFT code for the band gap and the permittivities, and pydefect 0.10.1 for the correction", "known_error": "Seven anion vacancies' levels were 0.5 eV from measured ones on average."}, "notes": ["Charges from +3 to +1 were calculated, in a supercell of 60 atoms whose images lie 11.8 Å apart. There, at one mean-value k-point, away from Γ, VASP relaxed four defect structures with PBEsol, and then, with r²SCAN, the best at each charge that the defect held. A relaxation stops, often at its first step in the second functional, once it is predicted to gain under 4 meV more in the first or 8 meV in the second, and that gain is counted. One that runs out of steps may have up to 50 meV left. The size correction (after Kumagai and Oba) uses a static permittivity of 23 to 32 by axis.", "VASP then ran HSE06 on one of the defect's structures and on the perfect cell, with the atoms held. Those are the states that were stable in r²SCAN or might become so, and the hybrid hasn't tested any other charge. The valence-band top is the perfect cell's highest level, moved by r²SCAN's step from its k-point to the true top, and the gap of 1.3 eV is HSE06's by our DFT code.", "A shallow level's depth isn't the hybrid's own, since the model takes its mass and permittivity from the study in r²SCAN."], "caution": "Some of these results are doubtful; see the notes after them.", "structure": {"cell": {"a": 4.175, "c": 12.904}, "sites": [["Ba", "4e", 0, 0, 0.3444], ["Zn", "2a", 0, 0, 0], ["N", "4e", 0, 0, 0.1409]], "relaxed_in": "r²SCAN", "starting_structure": "a measured one from the Crystallography Open Database"}, "values": {"host_band_gap_eV": 1.28, "stable_charges": [1, 0], "further_charges_may_be_stable": true, "transition_levels": [{"charges": "+1/0", "above_valence_band_eV": 1.26, "below_conduction_band_eV": 0.01, "kind": "shallow donor"}]}, "ground_state": {"method": "r²SCAN", "program": "our DFT code", "energy_above_hull_meV_per_atom": 0, "magnetic_order": "none"}, "notes_on_the_results": {"notes": ["As the Fermi level rises through the gap, the defect's charge goes from +1 to 0. (+1/0) is shallow: no supercell had that charge, and a hydrogen-like model with a calculated band mass of 0.68 free-electron masses binds it by roughly 0.012 eV. No negative state was found to be stable in the gap.", "Counting from the valence-band top, the study from r²SCAN's energies, in the same gap, has (+1/0) shallow, about 0.012 eV from the conduction-band bottom by a hydrogen-like model.", "At a charge of +1, its nearest Zn (at first 1.82 Å away) moves about 0.1 Å inwards.", "No run was made at a charge of 0, so a deeper state there isn't ruled out. No run was made at a negative charge, since the search stops where PBEsol shows no level of the defect's own for more electrons, so such a state isn't ruled out.", "The study in r²SCAN has these doubts, which the hybrid hasn't tested. With the Fermi level at the valence-band top, Zn on N's site and a distant vacancy of Zn together cost 0.7 eV less, so there this vacancy may turn into such a pair.", "The remaining notes are on the crystal's structure and ground state.", "At its size, the gap in r²SCAN is typically 20 to 40% too narrow, by our tests, and can be under half the real one."]}, "run_times": {"this_property": ["Our DFT code, r²SCAN single point (5 atoms, 100 k-points): 3 s on 4 vCPUs (Intel Xeon 6975P-C).", "Our DFT code, HSE06 single point with band energies (5 atoms, 147 k-points, bands at 1 k-point): 31 s on 16 vCPUs (AMD EPYC).", "Our DFT code, r²SCAN single point with band energies (5 atoms, 147 k-points, bands at 4 k-points): 6 s on 4 vCPUs (AMD EPYC).", "Our DFT code, r²SCAN DFPT Γ-point phonons, permittivity and Born charges with their ground state (5 atoms, 400 k-points, further k-points of its own for the field's response): 21 s on 16 vCPUs (AMD EPYC).", "pydefect, finite-size charge corrections, 6 runs: 2 to 3 s each on 4 vCPUs (AMD EPYC), summing to 15 s.", "Its runs, timed or not, include those on the perfect crystal, and the semilocal search for the defect's structures."]}}